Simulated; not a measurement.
{"formula": "Bi3IrO7", "space_group": "P-1", "property": "effective masses", "method": {"name": "HSE06 without spin–orbit coupling or phonons, as the bare bands' conductivity masses, averaged over each edge's carriers at 300 K", "program": "dft"}, "notes": ["Spin–orbit coupling on its heavy atoms can change the masses markedly.", "The remaining notes are on the crystal's structure and ground state.", "The ground state's band edges weren't searched for again with spin–orbit coupling, so its gap with that may be too wide. The ground state's two gaps alone don't show whether spin–orbit coupling has inverted the bands.", "Without a U, r²SCAN can turn an insulating oxide or halide with moments into a metal.", "The magnetic orders were compared without spin–orbit coupling, which is strong on Ir, and can change which is lowest.", "r²SCAN can give a metal moments that are too large, or that the real one lacks, and can choose the wrong order."], "caution": "Some of these results are doubtful; see the notes after them.", "structure": {"cell": {"a": 6.477, "b": 7.038, "c": 7.475, "alpha": 74.51, "beta": 89.76, "gamma": 76.76}, "sites": [["Bi", "2i", 0.2409, 0.5589, 0.3595], ["Bi", "2i", 0.2655, 0.5009, 0.873], ["Bi", "2i", 0.4729, 0.0064, 0.2543], ["Ir", "1a", 0, 0, 0], ["Ir", "1b", 0, 0, 0.5], ["O", "2i", 0.0941, 0.923, 0.2691], ["O", "2i", 0.116, 0.7062, 0.6064], ["O", "2i", 0.1256, 0.7059, 0.0434], ["O", "2i", 0.2748, 0.0586, 0.9531], ["O", "2i", 0.2777, 0.0552, 0.5161], ["O", "2i", 0.4691, 0.3621, 0.175], ["O", "2i", 0.4762, 0.3376, 0.652]], "relaxed_in": "r²SCAN", "starting_structure": "a guess, made by putting other elements into another crystal's structure, and relaxing or resizing it with learned potentials"}, "values": {"electron_mass_mₑ": 0.46, "electron_mass_in_the_lightest_direction_mₑ": 0.17, "electron_mass_in_the_heaviest_direction_mₑ": 17, "electron_density_of_states_mass_mₑ": 1.4, "effective_density_of_conduction_states_at_300_K_per_cm3": 4.2e+19, "hole_mass_mₑ": 0.8, "hole_mass_in_the_lightest_direction_mₑ": 0.43, "hole_mass_in_the_heaviest_direction_mₑ": 8.3, "hole_density_of_states_mass_mₑ": 1.9, "effective_density_of_valence_states_at_300_K_per_cm3": 6.4e+19}, "ground_state": {"method": "r²SCAN", "program": "dft", "energy_above_hull_meV_per_atom": 0, "magnetic_order": "antiferromagnetic"}, "notes_on_the_results": {"notes": ["Electrons at 300 K, from the DFT code's levels in HSE06, without spin–orbit coupling, which isn't set up here for magnets. The sums are on a k-mesh of 1,440 points, calculated only where there are carriers. HSE06's levels were found at 546 distinct points, and give a gap of 0.60 eV.", "Over all their valleys, the conductivity mass is 0.17 mₑ along a, 1.60 along c and 16.9 normal to the ac plane, with a harmonic mean of 0.46. The density-of-states mass is 1.41 mₑ, and so the complexity factor is 5.3, which is that mass over the conductivity mass's harmonic mean in all three directions, both unrounded, to the power 3/2. Among the calculated states within 0.1 eV of the edge, the next band of its spin lies at least 0.78 eV higher at the same wavevector. At the centre of the edge's valley, the two are 0.89 eV apart.", "HSE06 can misplace one valley, or one part of a long or heavy one, against another by 0.1 eV. The assured values, the least that such an error leaves, are 1.20 mₑ for the density-of-states mass and 4.4 for the complexity factor, with no valley beyond 0.2 eV moved towards the edge. They also allow for a tilt of the band by up to 0.1 eV between the edge and states far from it. Within such an error, in any valley, the conductivity mass is about 0.45 to 0.46 mₑ as the harmonic mean, 0.17 in the lightest direction and 7.12 to 16.9 in the heaviest.", "The magnetic cell is twice as large as the crystal's primitive cell. That folds the bands, so the next band can be the same one, brought from another wavevector.", "In these bands the largest site moment is 0.77 μB, against r²SCAN's 0.60 μB. The masses are averaged over any magnetic domains, with the moments held in their order, which a real crystal may have lost at 300 K.", "Holes at 300 K, from the DFT code's levels in HSE06, without spin–orbit coupling, which isn't set up here for magnets. The sums are on a k-mesh of 2,304 points, calculated only where there are carriers. HSE06's levels were found at 1,663 distinct points, and give a gap of 0.60 eV.", "Over all their valleys, the conductivity mass is 0.43 mₑ at 5° from a, 0.75 at 6° from c and 8.29 normal to the ac plane, with a harmonic mean of 0.80. The density-of-states mass is 1.86 mₑ, and so the complexity factor is 3.6, which is that mass over the conductivity mass's harmonic mean in all three directions, both unrounded, to the power 3/2. Somewhere among the calculated states within 0.1 eV of the edge, the band meets the next of its spin. At the centre of the edge's valley, the two are 0.07 eV apart.", "HSE06 can misplace one valley, or one part of a long or heavy one, against another by 0.1 eV. The assured values, the least that such an error leaves, are 1.41 mₑ for the density-of-states mass and 2.8 for the complexity factor, with no valley beyond 0.2 eV moved towards the edge. They also allow for a tilt of the band by up to 0.1 eV between the edge and states far from it. Within such an error, in any valley, the conductivity mass is about 0.70 to 0.80 mₑ as the harmonic mean, 0.37 to 0.43 in the lightest direction and 4.77 to 8.29 in the heaviest.", "In these bands the largest site moment is 0.77 μB, against r²SCAN's 0.60 μB. The masses are averaged over any magnetic domains, with the moments held in their order, which a real crystal may have lost at 300 K. Among opposed moments, carriers in the magnetic shell's own bands disturb the spins as they move, which these bands leave out. That can make them several times heavier, above all with spin ½.", "HSE06 can hold up moments and open a false gap in a compound of a 4d or 5d metal that is really a metal, as many ruthenates and molybdates are."], "on_the_method": {"known_error": "We have no test on magnets or on so narrow a gap, and in our tests on 15 crystals without moments and with gaps over 1 eV, HSE06's electron masses were typically 10% from the measured ones, while holes' are less sure."}}, "run_times": {"this_property": ["HSE06 single point with band energies, 289 runs (44 atoms, 18 k-points, spin-polarised): from 1.8 min (bands at 3 k-points) to 4.2 min (bands at 8 k-points) on 32 vCPUs, summing to 13 h.", "PBEsol+U single point, 5 runs (44 atoms, 4 k-points, spin-polarised): 17 to 24 s each on 4 vCPUs (AMD EPYC), summing to 96 s.", "PBEsol+U search for the lowest filling of the orbitals (44 atoms, 4 k-points, spin-polarised, light settings): 2.3 min on 4 vCPUs (AMD EPYC).", "HSE06 single point with band energies (44 atoms, 18 k-points, bands at 8 k-points, spin-polarised): 29 min on 32 vCPUs (AMD EPYC).", "Together these used 418 vCPU-hours."]}}